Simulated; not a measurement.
{"formula": "Tl2TeBr6", "space_group": "P4/mnc", "property": "orbital make-up of the electronic states", "method": {"name": "r²SCAN+rVV10, with Löwdin's projections of the states", "program": "our DFT code", "known_error": "In our tests on 61 crystals, our DFT code and VASP agreed within 0.05 eV on a centre and 1 point on a share nine times in ten, but another choice of orbitals often changes a share by 10 to 60% of itself, and typically moves a centre by 0.1 eV, or by 0.3 for an early metal's d and 0.7 for a metal's p."}, "notes": ["Our DFT code projects the states on free atoms' orbitals, made orthogonal by Löwdin's method, and our own script averages over energy, so counts and shares are approximate.", "A shell's centre is the mean energy of the middle 80% of its filled states, over all its element's atoms, and its marks are the means around their 10% and 90% points. Its count includes its share of the bonds, so a formally empty shell has one too.", "Energies are from the valence-band top, and states are counted down to −17 eV. A shell may have gaps between its marks, so its centre is a mean and needn't be a level. Weight in a distant band can pull a mark far out, and the centre too.", "The shares of the highest filled and the lowest empty state are means over any states that are degenerate with them. Those within 0.3 eV can differ, since a flatter band nearby can outweigh that state.", "The rest of the states lies in shells that aren't named, such as most elements' outer s, or in no orbital, as between the atoms.", "These states are calculated without spin–orbit coupling, which would split Br 4p, Te 5p and Tl 6p.", "The remaining notes are on the crystal's structure and ground state.", "Without spin–orbit coupling, the gap in r²SCAN+rVV10 of a halide of Tl or Pb is typically about 10% too narrow.", "With spin–orbit coupling a gap in r²SCAN+rVV10 is usually too narrow, so it needn't be nearer the real one than the gap without."], "values": {"filled_shells": {"Tl 6s": {"electrons_per_atom": 2.0, "centre_eV": -3.69, "lower_mark_eV": -4.7, "upper_mark_eV": -1.0}, "Tl 6p": {"electrons_per_atom": 0.7, "centre_eV": null, "lower_mark_eV": null, "upper_mark_eV": -1.3}, "Te 5s": {"electrons_per_atom": 2.0, "centre_eV": -10.81, "lower_mark_eV": -15.3, "upper_mark_eV": -1.5}, "Te 5p": {"electrons_per_atom": 2.8, "centre_eV": null, "lower_mark_eV": null, "upper_mark_eV": -3.8}, "Br 4p": {"electrons_per_atom": 5.3, "centre_eV": -1.8, "lower_mark_eV": -4.3, "upper_mark_eV": -0.6}}, "shares_within_0.3_eV_of_the_valence_band_top_percent": {"Br 4p": 84, "Te 5s": 13, "Tl 6s": 2, "Tl 6p": 1, "the rest": 1}, "shares_within_0.3_eV_of_the_conduction_band_bottom_percent": {"Te 5p": 50, "Br 4p": 39, "Tl 6p": 3, "the rest": 7}, "shares_of_the_highest_filled_state_percent": {"Br 4p": 85, "Te 5s": 14, "Tl 6p": 1, "the rest": 1}, "shares_of_the_lowest_empty_state_percent": {"Te 5p": 51, "Br 4p": 37, "Tl 6p": 3, "the rest": 9}}, "structure": {"cell": {"a": 7.28, "c": 10.987}, "sites": [["Tl", "4d", 0, 0.5, 0.25], ["Te", "2a", 0, 0, 0], ["Br", "4e", 0, 0, 0.2476], ["Br", "8h", 0.2052, 0.3097, 0]], "relaxed_in": "r²SCAN+rVV10", "starting_structure": "a measured one from the Crystallography Open Database"}, "ground_state": {"method": "r²SCAN+rVV10", "program": "our DFT code", "energy_above_hull_meV_per_atom": 0, "magnetic_order": "none"}, "notes_on_the_results": {"notes": ["Part of Tl 6p lies far down, among the s bands, which pull its lower mark down to −14.7 eV, and can pull its centre too, which comes out at −4.47 eV, so neither is given as a value.", "Part of Te 5p lies far down, among the s bands, which pull its lower mark down to −11.8 eV, and can pull its centre too, which comes out at −5.01 eV, so neither is given as a value."]}, "run_times": {"this_property": ["Our DFT code, r²SCAN+rVV10 single point with density of states (18 atoms, 48 k-points, 320-point k-mesh for the density of states): 27 s on 16 vCPUs (AMD EPYC)."]}}